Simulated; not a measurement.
{"formula": "C21H30AuF6Sb", "space_group": "R3", "property": "relaxed structure and formation energy", "method": {"name": "r²SCAN+rVV10", "program": "dft", "known_error": "On molecular and organic crystals with hydrogen in our tests, none with a Hubbard U, it put 14 formation energies 0.1 eV per atom below their measured enthalpies, and made volumes 5% too small, on average. Its competing phases and elements may have used any of our builds. Put on one zero, their energies agreed within 0.13 meV per atom in nine of ten, but about one magnetic run in fifty ended in another state."}, "notes": ["The values with spin–orbit coupling rest on a further run, with no atom moved. All the others leave it out.", "The hull is built from a list of measured and predicted phases of these elements, in the same method. Most of those were relaxed by a learned potential and then loosely by DFT, which in a few left the potential's cell as it was.", "In our tests the cohesive energies of 22 transition metals missed by 0.4 eV per atom on average, and a compound carries its elements' errors in proportion.", "The formation energy leaves out zero-point energy, which matters with so much hydrogen.", "The cohesive energy is relative to free atoms, and not to free molecules.", "An organic compound can lie far above the hull and still keep, since its bonds change only over high barriers.", "The groups are judged by their atoms' distances, and leave out bonds to metals.", "A label such as C1 counts that element's sites, in the structure's order.", "Our list of phases has no other structure of this formula, so none was compared.", "In a crystal of molecules, the gap in r²SCAN+rVV10 was typically 35 to 45% narrower than by G₀W₀ in our tests."], "values": {"formation_energy_eV_per_atom": -0.364, "energy_above_hull_meV_per_atom": 124, "cohesive_energy_eV_per_atom": 4.5, "band_gap_eV": 3.9, "gap_is_direct": true, "least_direct_gap_eV": 3.9, "density_g_per_cm3": 2.35, "volume_Å3_per_atom": 8.57, "magnetic_order": "none", "formation_energy_with_spin_orbit_eV_per_atom": -0.363, "band_gap_with_spin_orbit_eV": 3.87, "least_direct_gap_with_spin_orbit_eV": 3.87, "covalent_groups_of_non_metals_per_formula_unit": {"C7H10": 3}, "dimensions_of_bonding": 0, "is_polar": true, "nearest_neighbours_Å": {"C–H": 1.08, "Sb–F": 1.89, "Au–C": 2.26}, "neighbours": {"Au": "6 C (3 at 2.26 and 3 at 2.29 Å)", "C1, C3 and C7": "2 H at 1.09 Å (108 to 110° apart) and 2 C at 1.54 to 1.56 Å (C–C–C 95 to 103°)", "C2 and C4": "1 H at 1.09 Å and 3 C at 1.51 to 1.56 Å", "C5 and C6": "1 H at 1.08 Å, 2 C at 1.40 to 1.51 Å (C–C–C 106 to 107°) and 1 Au at 2.26 to 2.29 Å", "Sb": "6 F (3 at 1.89 and 3 at 1.90 Å) [SbF₆ octahedron]", "H1, H2, H3, H4, H5, H6, H7, H8, H9 and H10": "1 C at 1.08 to 1.09 Å", "F1 and F2": "1 Sb at 1.89 to 1.90 Å"}, "lowest_mixture_of_other_formulas": [{"formula": "CH4", "space_group": "I-43m", "share_of_atoms": 0.572, "formation_energy_eV_per_atom": -0.258, "structure_is_from": "the Materials Project"}, {"formula": "C", "share_of_atoms": 0.241}, {"formula": "HF", "space_group": "Cmc2_1", "share_of_atoms": 0.102, "formation_energy_eV_per_atom": -1.678, "structure_is_from": "our own calculations"}, {"formula": "SbF3", "space_group": "Ama2", "share_of_atoms": 0.068, "formation_energy_eV_per_atom": -2.51, "structure_is_from": "the Materials Project"}, {"formula": "Au", "share_of_atoms": 0.017}], "energy_above_that_mixture_meV_per_atom": 124}, "structure": {"cell": {"a": 11.195, "c": 13.981}, "sites": [["Au", "3a", 0, 0, 0.0028], ["C", "9b", -0.0014, 0.2483, 0.5828], ["C", "9b", 0.0793, 0.4072, 0.5676], ["C", "9b", 0.0996, 0.8855, 0.602], ["C", "9b", 0.1088, 0.7509, 0.5955], ["C", "9b", 0.1349, 0.4618, 0.6664], ["C", "9b", 0.1922, 0.7589, 0.6827], ["C", "9b", 0.2075, 0.4234, 0.5152], ["Sb", "3a", 0, 0, 0.2925], ["H", "9b", 0.01, 0.6866, 0.9201], ["H", "9b", 0.0199, 0.4481, 0.5334], ["H", "9b", 0.0302, 0.8836, 0.5465], ["H", "9b", 0.0648, 0.2616, 0.0552], ["H", "9b", 0.0596, 0.8952, 0.6711], ["H", "9b", 0.1146, 0.3722, 0.3075], ["H", "9b", 0.1356, 0.4107, 0.1847], ["H", "9b", 0.1362, 0.0884, 0.8338], ["H", "9b", 0.1466, 0.7246, 0.7529], ["H", "9b", 0.1811, 0.3633, 0.4492], ["F", "9b", 0.0625, 0.9049, 0.2132], ["F", "9b", 0.1593, 0.066, 0.3701]], "relaxed_in": "r²SCAN+rVV10", "before_relaxation": {"source": "a measured one from the Crystallography Open Database", "space_group": "R3", "cell": {"a": 11.384, "c": 14.189}, "sites": [["Au", "3a", 0, 0, 0], ["C", "9b", 0.0021, 0.2517, 0.5819], ["C", "9b", 0.0808, 0.4078, 0.5668], ["C", "9b", 0.1023, 0.8832, 0.602], ["C", "9b", 0.1121, 0.751, 0.5958], ["C", "9b", 0.1362, 0.4632, 0.6644], ["C", "9b", 0.1962, 0.7608, 0.6808], ["C", "9b", 0.2076, 0.4246, 0.5158], ["Sb", "3a", 0, 0, 0.2933], ["H", "9b", 0.0029, 0.6945, 0.9206], ["H", "9b", 0.0303, 0.4472, 0.5345], ["H", "9b", 0.0386, 0.8826, 0.5543], ["H", "9b", 0.0584, 0.2527, 0.0403], ["H", "9b", 0.0722, 0.8934, 0.6654], ["H", "9b", 0.1072, 0.3796, 0.3026], ["H", "9b", 0.1296, 0.4131, 0.1914], ["H", "9b", 0.146, 0.0887, 0.8373], ["H", "9b", 0.1477, 0.7274, 0.739], ["H", "9b", 0.1857, 0.372, 0.4565], ["F", "9b", 0.0538, 0.9017, 0.2155], ["F", "9b", 0.1538, 0.0564, 0.3689]]}}, "measured": ["Measured at 100 K: a = 11.384 Å and c = 14.189 Å (Fianchini et al., Chemical communications (Cambridge, England), 2009; COD 7104964). The relaxed volume is 4.7% smaller. In the measured cell, the relaxed fractional coordinates put every atom but H within 0.10 Å of its measured place, and every H within 0.23 Å. A measured place of H is often rough, above all where it was found with X-rays, which hardly see H and put it too near the atom that it is bonded to."], "notes_on_the_results": {"notes": ["DFT reaches this structure both by itself and after a learned potential has taken the relaxation's first steps. No distortion of lower symmetry was looked for, except any that an order of spins or orbitals brings, so the crystal may be unstable against one.", "The strongest bonds, judged by their lengths, form separate AuC₂₁H₃₀ and SbF₆ groups, and the shortest contact between those is H–H at 2.14 Å. That joins two of one kind of part, and not parts of different kinds. Between atoms other than H it is C–F at 3.01 Å.", "The formation energy is relative to fcc Au, graphite, rhombohedral Sb, H₂ molecules and F₂ molecules.", "No moments survive from a start with parallel spins.", "The band gap is direct, at Γ."]}, "run_times": {"relaxation_and_ground_state": ["The learned potential PET-MAD, first guess at the structure, which DFT may not use (59 atoms): 33 s on 4 vCPUs (AMD EPYC).", "r²SCAN+rVV10 single point, 3 runs (59 atoms, 3×3×3 k-mesh): from 6 s to 12 s (spin-polarised) on 16 vCPUs (AMD EPYC), summing to 27 s.", "r²SCAN+rVV10 relaxation, 4 runs (59 atoms): from 13 s (81 k-points, 2 steps) to 22 s (3×3×3 k-mesh, 11 steps) on 16 vCPUs, summing to 69 s.", "r²SCAN+rVV10 single point with band energies, 3 runs (59 atoms, 3×3×3 k-mesh): from 7 s (bands at 4 k-points) to 42 s (bands at 34 k-points) on 16 vCPUs, summing to 60 s.", "r²SCAN+rVV10+SOC single point with band energies (59 atoms, 3×3×3 k-mesh, bands at 10 k-points): 51 s on 16 vCPUs (Intel Xeon).", "Together these used 57 vCPU-minutes."]}}